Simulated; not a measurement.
{"formula": "Cs3CeAc3Se8", "space_group": "R-3m", "property": "Bader charges", "method": {"name": "r²SCAN+rVV10, with Bader's analysis of the density", "program": "our DFT code", "known_error": "In our tests on over 100 crystals, our DFT code's and VASP's mean charges of an element differed by 0.01 e in the median, and by about 0.3 e at most, in perchlorates, where our DFT code's match a calculation with all the electrons."}, "notes": ["Sites are numbered by element in the order of the structure's list, and are given only where an element's atoms differ by 0.05 e or more.", "A Bader charge is not an oxidation state: in a salt it's usually smaller, and in an alloy it also counts how the atoms share the space.", "Our own script averages the atoms' charges, and gives any maximum of the density on a bond between two like atoms of a non-metal or metalloid to those atoms.", "The values leave out spin–orbit coupling.", "The remaining notes are on the crystal's structure and ground state.", "r²SCAN leaves the 4f electron of trivalent Ce at the Fermi level, which can make an insulator a metal. A partly filled 4f shell has several states in r²SCAN, and a calculation can end in one that is up to 0.1 eV per atom above the lowest.", "The gap in r²SCAN+rVV10 is typically 20 to 30% too narrow, by our tests.", "With spin–orbit coupling a gap in r²SCAN+rVV10 is usually too narrow, so it needn't be nearer the real one than the gap without."], "caution": "The crystal's structure or ground state is in some doubt; see the notes after the results.", "structure": {"cell": {"a": 9.017, "c": 25.283}, "sites": [["Cs", "9d", 0.5, 0, 0.5], ["Ce", "3a", 0, 0, 0], ["Ac", "9e", 0.5, 0, 0], ["Se", "6c", 0, 0, 0.2669], ["Se", "18h", 0.1553, 0.8447, 0.0621]], "relaxed_in": "r²SCAN+rVV10", "starting_structure": "a calculated one from the Alexandria database"}, "values": {"mean_charges_e": {"Cs": 0.8, "Ce": 1.88, "Ac": 2.01, "Se": -1.29}, "charges_of_unlike_sites_e": {"Se1": -1.38, "Se2": -1.25}, "mean_basin_volumes_Å3": {"Cs": 39.9, "Ce": 20.0, "Ac": 26.5, "Se": 42.3}}, "ground_state": {"method": "r²SCAN+rVV10", "program": "our DFT code", "energy_above_hull_meV_per_atom": 49, "magnetic_order": "none"}, "notes_on_the_results": {"notes": ["The basins leave out 6% of the cell, where the density is under 0.001 electrons per bohr³.", "The remaining notes are on the crystal's structure and ground state.", "Its Ce comes out tetravalent, with no moment, which is doubtful in a compound without N, O, F or Cl: in our tests Ce was trivalent in all 30 such compounds that had a gap and a measured structure, though most of their formulas ask for that. So the real crystal, if it exists, may have moments on Ce, and then a narrower gap or none, whatever the method's usual error."]}, "run_times": {"this_property": ["Our DFT code, r²SCAN+rVV10 single point with Bader charges (15 atoms, 4×4×4 k-mesh): 3.2 min on 4 vCPUs (Intel Xeon)."]}}